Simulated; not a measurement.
{"series": "CH2CHCHCH* → CH2CHCHC* + H*, on the clean faces of conductors", "what_changes": "the face", "about": "These values are gathered from the members' own records, and the series may have further members that aren't given here. A pair of members is compared in the methods that have both. The methods disagree on it if two put it in opposite orders, each by more than any stated margin, and it's otherwise too close to tell if one is within that margin. Signs are counted likewise. A percentage is null where the mean size is within the margin. Agreement between methods doesn't show that they're right.", "quantities": [{"quantity": "the reaction's energy, in eV", "methods_and_checks": ["Plane-wave PAW DFT. rev-vdW-DF2 made the structures and vibrations, from starts that learned potentials proposed, and r²SCAN+rVV10, optB88-vdW and RPBE are single points on those structures. optB88-vdW is close kin to rev-vdW-DF2, so their agreement shows little, and RPBE has no dispersion, so it binds large fragments too weakly. A star marks what is adsorbed. Each fragment is alone in its cell on a clean face, where a film that grows is crowded and rough. Energies are electronic, with no zero-point energy unless they say so. Against 9 binding energies of H, O and small molecules on Ru, Rh and Ir, derived from measurements, the mean absolute error was 0.33 eV (29% of the mean size) in rev-vdW-DF2, 0.49 (43%) in r²SCAN+rVV10, 0.33 (29%) in optB88-vdW and 0.29 (25%) in RPBE. In rev-vdW-DF2, all of them were too strong. RPBE's error is mostly that of NH₃ and two alkanes, which it binds too weakly or not at all. In rev-vdW-DF2, 7 differences between them of over 0.2 eV (0.61 on average) were 25% off, and 100% had the right sign. So rev-vdW-DF2 missed our pass mark (0.2 eV and 25%, with differences under 50% off and 85% right in sign). Trends between faces are barely tested. No measured case had a halogen, a precursor or a large ligand, or was on Mo or a compound."], "members": [{"member": "Rh(111)", "rev-vdW-DF2": -0.17, "r²SCAN+rVV10": -0.27, "optB88-vdW": -0.09, "RPBE": -0.13}, {"member": "Ru(10-11)", "rev-vdW-DF2": -0.67, "r²SCAN+rVV10": -0.75, "optB88-vdW": -0.57, "RPBE": -0.61}], "agreement": {"margin": 0.05, "all methods but RPBE": {"on_each_member's_sign": {"agree": 2, "disagree": 0}, "on_each_pair's_order": {"agree": 1, "disagree": 0}}, "all methods": {"on_each_member's_sign": {"agree": 2, "disagree": 0}, "on_each_pair's_order": {"agree": 1, "disagree": 0}}, "r²SCAN+rVV10 against rev-vdW-DF2": {"on_each_member's_sign": {"agree": 2, "disagree": 0}, "on_each_pair's_order": {"agree": 1, "disagree": 0}, "mean_difference": -0.09, "mean_absolute_difference_as_percent_of_the_mean_size": 21.4, "mean_absolute_difference_in_changes_between_members_as_percent_of_their_mean_size": 4.0}, "optB88-vdW against rev-vdW-DF2": {"on_each_member's_sign": {"agree": 2, "disagree": 0}, "on_each_pair's_order": {"agree": 1, "disagree": 0}, "mean_difference": 0.09, "mean_absolute_difference_as_percent_of_the_mean_size": 21.4, "mean_absolute_difference_in_changes_between_members_as_percent_of_their_mean_size": 4.0}, "RPBE against rev-vdW-DF2": {"on_each_member's_sign": {"agree": 2, "disagree": 0}, "on_each_pair's_order": {"agree": 1, "disagree": 0}, "mean_difference": 0.05, "mean_absolute_difference_as_percent_of_the_mean_size": 11.9, "mean_absolute_difference_in_changes_between_members_as_percent_of_their_mean_size": 4.0}}}, {"quantity": "the barrier, as the rise from the reactants to the highest of them, the top and the products, in eV", "methods_and_checks": ["Plane-wave PAW DFT. rev-vdW-DF2 made the structures and vibrations, from starts that learned potentials proposed, and r²SCAN+rVV10, optB88-vdW and RPBE are single points on those structures. optB88-vdW is close kin to rev-vdW-DF2, so their agreement shows little, and RPBE has no dispersion, so it binds large fragments too weakly. A star marks what is adsorbed. Each fragment is alone in its cell on a clean face, where a film that grows is crowded and rough. Energies are electronic, with no zero-point energy unless they say so. Against 15 barriers of small molecules on Ru, Rh, Ir and NiAl, derived from measurements (three are those of functionals that match molecular beams, one of them RPBE), the mean absolute error was 0.41 eV (46% of the mean size) in rev-vdW-DF2, 0.50 (55%) in r²SCAN+rVV10, 0.35 (39%) in optB88-vdW and 0.16 (18%) in RPBE. On average rev-vdW-DF2 put the 7 from the gas 0.56 eV (77%) too low, the 5 splittings on the surface 0.29 eV (31%) too low and the 3 recombinations 0.28 eV (22%) too high. In rev-vdW-DF2, 29 differences between them of over 0.2 eV (0.87 on average) were 58% off, and 86% had the right sign. So rev-vdW-DF2 missed our pass mark (0.2 eV and 25%, with differences under 50% off and 85% right in sign). RPBE met it. Trends between faces are barely tested. No measured case had a halogen, a precursor or a large ligand, or was on Mo or a silicide."], "members": [{"member": "Rh(111)", "rev-vdW-DF2": 0.39, "r²SCAN+rVV10": 0.33, "optB88-vdW": 0.47, "RPBE": 0.43}, {"member": "Ru(10-11)", "rev-vdW-DF2": 0.22, "r²SCAN+rVV10": 0.22, "optB88-vdW": 0.26, "RPBE": 0.24}], "agreement": {"margin": 0.05, "all methods but RPBE": {"on_each_member's_sign": {"agree": 2, "disagree": 0}, "on_each_pair's_order": {"agree": 1, "disagree": 0}}, "all methods": {"on_each_member's_sign": {"agree": 2, "disagree": 0}, "on_each_pair's_order": {"agree": 1, "disagree": 0}}, "r²SCAN+rVV10 against rev-vdW-DF2": {"on_each_member's_sign": {"agree": 2, "disagree": 0}, "on_each_pair's_order": {"agree": 1, "disagree": 0}, "mean_difference": -0.03, "mean_absolute_difference_as_percent_of_the_mean_size": 9.8, "mean_absolute_difference_in_changes_between_members_as_percent_of_their_mean_size": 35.3}, "optB88-vdW against rev-vdW-DF2": {"on_each_member's_sign": {"agree": 2, "disagree": 0}, "on_each_pair's_order": {"agree": 1, "disagree": 0}, "mean_difference": 0.06, "mean_absolute_difference_as_percent_of_the_mean_size": 19.7, "mean_absolute_difference_in_changes_between_members_as_percent_of_their_mean_size": 23.5}, "RPBE against rev-vdW-DF2": {"on_each_member's_sign": {"agree": 2, "disagree": 0}, "on_each_pair's_order": {"agree": 1, "disagree": 0}, "mean_difference": 0.03, "mean_absolute_difference_as_percent_of_the_mean_size": 9.8, "mean_absolute_difference_in_changes_between_members_as_percent_of_their_mean_size": 11.8}}}]}